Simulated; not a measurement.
{"material": "amorphous SiO₂/largely crystalline HfO₂ with an oxide layer of 75% Be and 25% Sc", "family": "dipole layers between amorphous silica and largely crystalline hafnia", "design": {"dopant": "Sc", "codopant": "Be", "share": 75}, "added_cations_1e14_per_cm2": {"Be": 5.44, "Sc": 1.81}, "method": "Learned potentials made this structure. NEP89 quenched the two films, and PET-MAD relaxed them, and then, with every mass set to 25 u, melted the middle of the stack at 5000 K, held it at 3200 K for 4.5 ps, cooled it to 1400 K in 9 ps and then to 100 K, and relaxed it. r²SCAN at 500 eV (PAW, Γ point, dipole correction) then relaxed it for up to 12 steps, towards 0.12 eV/Å. Atoms tagged 0 stayed where the potentials put them, and those tagged 2 moved as one body. The undoped stacks' and crystalline oxides' values were calculated beforehand in the DFT code, with the same PAW files. A threshold shift is the vacuum step of a blank, which is the same stack with a layer of HfO₂, less this stack's.", "check_against_measurements": "This method missed its check: for six elements, differences between mean shifts were 0.32 V off, where 0.25 was allowed and predicting no change gives 0.44. That supports a large change's direction, and not its size. The other quantities are unchecked. No measured shift was compared for Be. Measured with Sc alone, in other stacks: −0.05 V for a whole film of its oxide, with fixed charge taken out (Adachi et al., ECS Transactions 11(4), 157, 2007).", "limits": "There is no silicon channel, gate metal or fixed charge, and the layer was put at the interface by hand. The potentials have no explicit long-range electrostatics. PET-MAD's energies favour large dipoles more than r²SCAN's do, so it probably exaggerates differences between layers. The slab's free faces can set its gap. The melt's height is fixed by an assumed volume for each oxide, which the added thickness mostly repeats.", "note": "This is one small glass. Its step scatters from glass to glass by 0.6 to 1.2 V, depending on the layer, so only the mean of many is a prediction. A state's shares are as the DFT code divides it among the atoms, and another division would give other shares.", "zero_of_the_shifts": "The blank only adds HfO₂ to HfO₂, which should shift nothing, yet its vacuum step lies 0.26 ± 0.05 V from that of the stack with no layer, for an unknown cause. So the zero of these shifts is unsure by about that much, and those from the blank were mostly more negative than the measured ones.", "threshold_shift_of_all_cells_V": {"mean": 0.051, "standard_error": 0.065, "cells": 128, "mean_from_the_stack_with_no_layer": 0.316}, "r2SCAN": {"vacuum_step_hafnia_less_silica_eV": -2.234, "slab_gap_eV": 3.79, "highest_filled_state_shares": {"Si": 0.04, "O": 0.94, "Hf": 0.0, "Be": 0.02, "Sc": 0.0}, "lowest_empty_state_shares": {"Si": 0.0, "O": 0.4, "Hf": 0.6, "Be": 0.0, "Sc": 0.0}, "threshold_shift_V": 0.45, "largest_force_left_eV_per_angstrom": 0.253, "dopants": {"Be": {"effective_coordination_number": 3.39, "oxygen_bond_angstrom": 1.593, "share_of_its_oxygens_on_Si": 0.61, "share_of_its_oxygens_on_Hf": 0.44}, "Sc": {"effective_coordination_number": 4.37, "oxygen_bond_angstrom": 2.072, "share_of_its_oxygens_on_Si": 0.7, "share_of_its_oxygens_on_Hf": 0.4}}, "Si_O_Si_bridges": 41, "oxygens_on_one_Si": 14, "O_O_bonds": 0}, "structure_from_the_learned_potentials": {"cell_angstrom": [10.5, 10.5, 28.0], "elements": "Si Si Si O O Si O Si O O O O O Si O Si O Si O O O Si O O Si O O O O O Si Si Si O Si Si O Si O O O O Si O Si O O O O O Si Si O O O Si Si O O O Si O O Si O O O O O O O O O O Hf O Hf Hf Hf O O Hf O O O O O O Hf Hf O Hf Hf O O Hf Hf O O Hf Hf Hf O O O Hf O Hf O Hf Hf O O O O O Hf O O Hf O O O O O O O O O O Hf O O O O O Hf O O Hf O O O Hf O Be O O O O Be O Be Sc O O Be Be O Sc Be", "tags": "01111111100001010101110111110010001100111110011111000000000100001001011121112222112112211221212212122121211122121112112211112121121122212122222111111111111111111", "positions_angstrom": [[6.223, 4.49, 6.633], [5.415, 4.561, 9.393], [9.096, 2.066, 10.908], [4.85, 5.807, 12.498], [2.847, 3.951, 17.168], [2.514, 5.46, 9.782], [1.143, 4.895, 9.185], [0.355, 8.545, 13.154], [9.316, 7.836, 13.185], [4.187, 0.811, 5.983], [7.568, 8.087, 6.085], [6.368, 3.982, 8.161], [7.666, 4.291, 5.886], [6.201, 9.528, 14.506], [9.73, 7.758, 7.566], [3.569, 0.043, 11.605], [4.166, 2.169, 8.177], [7.483, 1.82, 13.691], [9.373, 4.705, 7.82], [8.163, 2.227, 12.251], [1.155, 5.16, 14.972], [0.803, 1.051, 12.664], [4.89, 8.663, 6.438], [6.487, 3.52, 16.958], [8.911, 6.578, 12.044], [6.412, 5.702, 9.904], [8.46, 7.107, 10.544], [6.894, 10.161, 10.88], [3.679, 10.112, 8.276], [10.27, 10.38, 7.293], [7.432, 0.101, 9.469], [9.988, 9.17, 8.307], [6.169, 7.696, 6.894], [6.127, 0.39, 8.458], [6.886, 7.22, 9.969], [4.179, 4.483, 11.949], [9.416, 6.224, 5.536], [9.2, 7.764, 6.031], [9.727, 3.43, 10.23], [3.902, 5.122, 8.971], [0.644, 2.491, 13.402], [0.708, 8.303, 11.568], [1.692, 8.453, 10.266], [8.571, 9.499, 8.984], [10.389, 3.931, 8.832], [5.998, 7.838, 11.19], [8.256, 1.488, 9.659], [5.051, 3.741, 10.755], [2.348, 7.045, 9.86], [6.867, 0.307, 13.737], [9.216, 4.729, 6.19], [3.746, 9.859, 6.656], [6.428, 7.874, 8.517], [5.076, 3.48, 6.028], [2.205, 9.547, 6.116], [0.645, 10.102, 5.96], [0.906, 2.618, 6.291], [0.977, 9.071, 8.927], [0.717, 1.18, 5.488], [2.638, 4.832, 11.321], [3.995, 2.358, 6.557], [5.842, 6.102, 6.595], [2.51, 2.918, 6.165], [4.596, 0.791, 8.939], [4.274, 1.004, 10.485], [0.59, 2.769, 7.911], [10.373, 3.712, 5.614], [2.88, 9.381, 10.733], [10.183, 8.895, 5.265], [0.32, 10.166, 13.458], [4.959, 4.526, 15.295], [3.73, 3.483, 13.13], [9.785, 4.709, 20.913], [4.719, 8.634, 18.366], [8.107, 4.893, 17.343], [6.171, 8.036, 13.797], [1.036, 0.574, 21.206], [6.284, 8.482, 22.303], [2.78, 3.236, 22.305], [6.284, 9.956, 20.914], [4.383, 6.125, 18.93], [9.813, 2.304, 18.664], [6.284, 1.984, 20.72], [0.988, 0.883, 19.095], [1.046, 8.662, 18.951], [4.532, 1.939, 22.678], [1.034, 1.944, 22.678], [6.346, 0.648, 17.199], [6.383, 2.134, 18.588], [9.784, 3.238, 22.305], [2.786, 9.959, 20.919], [9.811, 7.512, 18.582], [6.281, 3.235, 22.305], [7.501, 6.192, 12.782], [1.034, 7.192, 22.679], [9.787, 8.487, 22.307], [4.343, 10.283, 17.203], [2.785, 1.986, 20.72], [7.434, 9.065, 15.609], [4.534, 0.572, 21.205], [4.532, 5.821, 21.198], [8.181, 10.146, 17.18], [6.287, 7.233, 20.716], [9.927, 8.993, 17.071], [8.03, 1.94, 22.676], [1.052, 10.143, 17.518], [7.734, 5.136, 15.334], [2.824, 2.407, 18.617], [8.035, 7.189, 22.672], [1.034, 5.826, 21.202], [6.256, 7.414, 18.683], [1.03, 4.386, 22.732], [8.108, 3.39, 18.83], [9.871, 1.049, 16.959], [4.694, 3.34, 18.754], [4.533, 4.38, 22.726], [1.018, 4.889, 17.124], [1.064, 6.114, 18.955], [9.79, 1.988, 20.722], [2.785, 8.485, 22.305], [9.751, 6.167, 17.081], [2.384, 0.841, 12.361], [8.556, 1.885, 14.884], [7.874, 8.627, 18.477], [8.033, 4.382, 22.728], [8.087, 6.136, 19.08], [9.787, 9.959, 20.918], [6.326, 6.163, 17.176], [0.992, 3.424, 18.718], [6.283, 4.706, 20.913], [2.718, 7.505, 18.467], [2.692, 1.083, 17.099], [4.536, 7.187, 22.672], [2.783, 7.236, 20.718], [9.795, 7.238, 20.719], [4.889, 9.875, 15.361], [8.033, 5.821, 21.201], [8.158, 0.825, 19.017], [2.781, 4.708, 20.916], [8.034, 0.571, 21.205], [4.536, 9.629, 22.73], [8.033, 9.631, 22.731], [1.036, 9.634, 22.735], [4.732, 4.734, 17.26], [4.505, 0.877, 19.04], [5.947, 6.882, 12.509], [10.372, 1.122, 11.312], [4.726, 9.879, 12.473], [9.773, 3.549, 16.79], [10.103, 5.511, 12.249], [9.526, 2.254, 15.908], [2.25, 6.566, 16.703], [6.542, 4.064, 15.265], [1.058, 4.4, 13.099], [2.663, 9.068, 17.079], [6.324, 2.921, 14.111], [5.88, 9.344, 11.593], [4.823, 3.5, 14.155], [1.257, 7.789, 14.237], [7.767, 7.031, 14.605], [1.643, 6.659, 15.172]]}, "structure_after_r2SCAN": {"cell_angstrom": [10.5, 10.5, 28.0], "elements": "Si Si Si O O Si O Si O O O O O Si O Si O Si O O O Si O O Si O O O O O Si Si Si O Si Si O Si O O O O Si O Si O O O O O Si Si O O O Si Si O O O Si O O Si O O O O O O O O O O Hf O Hf Hf Hf O O Hf O O O O O O Hf Hf O Hf Hf O O Hf Hf O O Hf Hf Hf O O O Hf O Hf O Hf Hf O O O O O Hf O O Hf O O O O O O O O O O Hf O O O O O Hf O O Hf O O O Hf O Be O O O O Be O Be Sc O O Be Be O Sc Be", "tags": "01111111100001010101110111110010001100111110011111000000000100001001011121112222112112211221212212122121211122121112112211112121121122212122222111111111111111111", "positions_angstrom": [[6.223, 4.49, 6.633], [5.433, 4.578, 9.38], [9.214, 2.06, 10.878], [4.783, 5.856, 12.328], [3.31, 4.061, 16.69], [2.515, 5.46, 9.778], [1.149, 4.905, 9.168], [0.354, 8.504, 13.062], [9.353, 7.742, 13.168], [4.187, 0.811, 5.983], [7.568, 8.087, 6.085], [6.368, 3.982, 8.161], [7.666, 4.291, 5.886], [6.412, 9.486, 14.254], [9.73, 7.758, 7.566], [3.555, 0.063, 11.631], [4.166, 2.169, 8.177], [7.665, 1.688, 13.608], [9.373, 4.705, 7.82], [8.367, 2.247, 12.252], [1.533, 5.244, 14.587], [0.837, 1.01, 12.77], [4.89, 8.663, 6.438], [6.876, 3.711, 16.6], [8.915, 6.55, 11.977], [6.467, 5.684, 9.892], [8.502, 7.123, 10.488], [6.885, 10.196, 10.84], [3.679, 10.112, 8.276], [10.27, 10.38, 7.293], [7.45, 0.114, 9.444], [9.988, 9.17, 8.307], [6.169, 7.696, 6.894], [6.127, 0.39, 8.458], [6.922, 7.207, 9.93], [4.202, 4.454, 11.895], [9.416, 6.224, 5.536], [9.2, 7.764, 6.031], [9.76, 3.459, 10.238], [3.917, 5.158, 8.984], [0.568, 2.344, 13.744], [0.577, 8.288, 11.462], [1.667, 8.454, 10.261], [8.571, 9.499, 8.984], [10.389, 3.931, 8.832], [6.018, 7.845, 11.116], [8.36, 1.456, 9.663], [5.074, 3.714, 10.707], [2.358, 7.042, 9.929], [7.11, 0.191, 13.418], [9.216, 4.729, 6.19], [3.746, 9.859, 6.656], [6.428, 7.874, 8.517], [5.076, 3.48, 6.028], [2.205, 9.547, 6.116], [0.645, 10.102, 5.96], [0.906, 2.618, 6.291], [0.977, 9.071, 8.927], [0.717, 1.18, 5.488], [2.617, 4.737, 11.302], [3.995, 2.358, 6.557], [5.842, 6.102, 6.595], [2.51, 2.918, 6.165], [4.596, 0.791, 8.939], [4.208, 1.014, 10.475], [0.59, 2.769, 7.911], [10.373, 3.712, 5.614], [2.768, 9.431, 10.816], [10.183, 8.895, 5.265], [0.243, 10.118, 13.412], [5.44, 4.737, 14.88], [3.926, 3.421, 13.087], [10.256, 4.885, 20.416], [5.158, 8.789, 18.011], [8.625, 4.95, 16.895], [6.195, 7.979, 13.671], [1.507, 0.75, 20.709], [6.756, 8.658, 21.806], [3.252, 3.412, 21.808], [6.756, 10.132, 20.417], [4.899, 6.287, 18.437], [10.302, 2.403, 18.12], [6.755, 2.16, 20.223], [1.451, 1.015, 18.622], [1.454, 8.784, 18.46], [5.004, 2.115, 22.181], [1.506, 2.12, 22.181], [6.74, 0.784, 16.783], [6.822, 2.294, 18.121], [10.256, 3.414, 21.808], [3.257, 10.135, 20.423], [10.196, 7.714, 18.075], [6.753, 3.411, 21.808], [7.49, 6.149, 12.654], [1.506, 7.368, 22.182], [10.259, 8.663, 21.81], [4.763, 10.422, 16.861], [3.256, 2.162, 20.223], [7.648, 9.06, 15.336], [5.006, 0.748, 20.708], [5.003, 5.997, 20.702], [8.655, 10.423, 16.548], [6.759, 7.409, 20.219], [10.335, 9.156, 16.56], [8.502, 2.116, 22.18], [1.503, 10.26, 17.037], [8.221, 4.995, 14.912], [3.283, 2.557, 18.147], [8.507, 7.365, 22.175], [1.505, 6.002, 20.706], [6.779, 7.629, 18.161], [1.502, 4.562, 22.235], [8.6, 3.514, 18.373], [10.52, 1.174, 16.42], [5.123, 3.522, 18.325], [5.004, 4.556, 22.229], [1.47, 5.003, 16.739], [1.558, 6.245, 18.494], [10.262, 2.164, 20.225], [3.256, 8.661, 21.808], [10.208, 6.29, 16.646], [2.431, 0.865, 12.52], [8.703, 1.598, 14.884], [8.349, 8.832, 17.992], [8.504, 4.558, 22.231], [8.504, 6.29, 18.589], [10.258, 10.135, 20.422], [6.864, 6.436, 16.551], [1.455, 3.569, 18.281], [6.755, 4.882, 20.416], [3.169, 7.647, 18.008], [3.151, 1.211, 16.668], [5.007, 7.363, 22.175], [3.254, 7.412, 20.221], [10.266, 7.414, 20.222], [5.136, 10.015, 15.024], [8.504, 5.997, 20.704], [8.673, 0.979, 18.437], [3.253, 4.884, 20.42], [8.506, 0.747, 20.708], [5.008, 9.805, 22.233], [8.504, 9.807, 22.234], [1.508, 9.81, 22.238], [5.138, 4.932, 16.842], [4.962, 1.079, 18.611], [5.946, 6.865, 12.404], [10.57, 1.264, 11.346], [4.751, 9.862, 12.394], [10.258, 3.639, 16.298], [10.124, 5.479, 12.142], [10.167, 2.253, 15.192], [2.777, 6.634, 16.249], [6.93, 4.078, 14.95], [1.058, 4.39, 12.926], [3.116, 9.172, 16.652], [6.534, 2.787, 14.026], [5.864, 9.341, 11.479], [5.119, 3.523, 13.986], [1.458, 7.864, 14.007], [7.733, 6.957, 14.542], [2.053, 6.734, 14.795]]}, "run_times": ["melt and quench of 2 cells with the learned potential PET-MAD, 64 runs (161 atoms): 1,920 to 4,810 s each on 4 vCPUs (AMD EPYC, Intel Xeon).", "r²SCAN relaxation, 128 runs (161 atoms): 111 to 1,269 s each on 16 vCPUs (AMD EPYC, Intel Xeon).", "HSE06 single point, 4 runs (161 atoms): 605 to 812 s each on 16 vCPUs (AMD EPYC, Intel Xeon)."]}